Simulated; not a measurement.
{"formula": "Cs2PtSb2", "space_group": "Cmcm", "property": "quasiparticle band gap", "method": {"name": "G₀W₀ from r²SCAN, without phonons or spin–orbit coupling, but for the values that name the coupling", "program": "dft", "known_error": "In our tests on nine compounds of Fe, Co, Ni, Ru or Pt without moments, whose gaps are under 3 eV, G₀W₀ from r²SCAN missed the measured gap by 0.25 eV on average, and was usually too wide."}, "notes": ["For the gap with spin–orbit coupling, each band edge is moved as the coupling moves it in r²SCAN.", "The DFT code gives the quasiparticle levels, and our own scripts extrapolate them in plane waves and k-points and interpolate them onto a denser mesh of k-points.", "Coordinates of k are in the reciprocal axes of the conventional cell."], "structure": {"cell": {"a": 7.438, "b": 15.009, "c": 6.873}, "sites": [["Cs", "4c", 0, 0.1972, 0.25], ["Cs", "4c", 0, 0.6042, 0.25], ["Pt", "4a", 0, 0, 0], ["Sb", "8g", 0.1884, 0.9015, 0.25]], "relaxed_in": "r²SCAN+rVV10", "starting_structure": "a calculated one from the Materials Project"}, "values": {"band_gap_eV": 1.4, "gap_type": "indirect, but nearly direct", "valence_top_at": "zone-boundary point k = (0, 0, 0.5)", "conduction_bottom_at": "near k = (0.53, 0, 0.31)", "least_direct_gap_eV": 1.45, "least_direct_gap_at": "near k = (0.49, 0, 0)", "numerical_error_eV": 0.07, "quasiparticle_weight_at_valence_top": 0.73, "quasiparticle_weight_at_conduction_bottom": 0.75, "gap_between_the_same_states_in_r²SCAN_eV": 0.93, "gap_between_the_same_states_with_bare_exchange_eV": 5.2, "band_gap_with_spin_orbit_eV": 1.33, "valence_top_with_spin_orbit_at": "near k = (0.49, 0, 0)", "least_direct_gap_with_spin_orbit_eV": 1.36}, "ground_state": {"method": "r²SCAN+rVV10", "program": "dft", "energy_above_hull_meV_per_atom": 0, "band_gap_eV": 0.91, "band_gap_with_spin_orbit_eV": 0.86, "magnetic_order": "none"}, "notes_on_the_results": {"notes": ["G₀W₀ starts from r²SCAN without rVV10, whose gap on this structure is 0.93 eV.", "Other k-points, in another valley or along a flat band, lie so near an edge in energy that whether the gap is direct is too close to tell. Taken at face value, the valence band is 0.01 eV lower at the zone-boundary point k = (0.5, 0.5, 0) than at the zone-boundary point k = (0, 0, 0.5), and the conduction band is 0.05 eV higher at the zone-boundary point k = (0.5, 0.5, 0) than at a point near k = (0.53, 0, 0.31).", "On 64 k-points, with the screening and the empty bands cut off at 100 eV, G₀W₀'s gap is an unconverged 1.33 eV. Extrapolating the mesh, from 27 and 64 points, changes that by −0.04 eV. Extrapolating the basis, by runs with harder PAW files and cutoffs of up to 260 eV on a coarser mesh, and by a remainder that is fitted to higher cutoffs in small cells, changes it by +0.11 eV. An edge lies between the mesh's points, where the correction is interpolated. The numerical error is about ±0.07 eV, mostly from the basis."]}, "run_times": {"this_property": ["G₀W₀@r²SCAN quasiparticle energies with their ground state, 3 runs (10 atoms): from 35 s (4 k-points, 937 bands, 100 eV screening cutoff) to 1.9 min (4 k-points, 1,015 bands, 105 eV screening cutoff) on 4 vCPUs (Intel Xeon), summing to 3.8 min.", "G₀W₀@r²SCAN quasiparticle energies with their ground state, 2 runs (10 atoms): 36 s (3×3×3 k-mesh, 937 bands, 100 eV screening cutoff) and 58 s (4 k-points, 1,924 bands, 165 eV screening cutoff) on 16 vCPUs (Intel Xeon).", "G₀W₀@r²SCAN quasiparticle energies with their ground state, 2 runs (10 atoms): 72 s (64 k-points, 937 bands, 100 eV screening cutoff) and 1.8 min (4 k-points, 3,730 bands, 260 eV screening cutoff) on 60 vCPUs (Intel Xeon).", "r²SCAN+rVV10 single point with band energies, 3 runs (10 atoms, 72 k-points): from 12 s (bands at 4 k-points) to 15 s (bands at 8 k-points) on 4 vCPUs (Intel Xeon), summing to 42 s.", "r²SCAN single point, 2 runs (10 atoms): 10 s (36 k-points) and 14 s (96 k-points) on 4 vCPUs (AMD EPYC).", "r²SCAN single point with band energies, 2 runs (10 atoms, 72 k-points): 7 s (bands at 50 k-points) and 13 s (bands at 75 k-points) on 16 vCPUs (AMD EPYC).", "r²SCAN single point with band energies (10 atoms, 72 k-points, bands at 40 k-points): 18 s on 4 vCPUs (AMD EPYC).", "r²SCAN+SOC single point with band energies (10 atoms, 48 k-points, with a search for the band edges over many further k-points): 25 s on 16 vCPUs (Intel Xeon).", "r²SCAN single point with band energies (10 atoms, 72 k-points, bands at 4 k-points): 17 s on 4 vCPUs (Intel Xeon).", "Together these used 4.0 vCPU-hours."]}}